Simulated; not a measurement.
{"formula": "Ca5Ga4", "space_group": "C2/m", "property": "Bader charges", "method": {"name": "r²SCAN, with Bader's analysis of the density", "program": "our DFT code", "known_error": "In our tests on over 100 crystals, our DFT code's and VASP's mean charges of an element differed by 0.01 e in the median, and by about 0.3 e at most, in perchlorates, where our DFT code's match a calculation with all the electrons."}, "notes": ["Sites are numbered by element in the order of the structure's list, and are given only where an element's atoms differ by 0.05 e or more.", "A Bader charge is not an oxidation state: in a salt it's usually smaller, and in an alloy it also counts how the atoms share the space.", "Our own script averages the atoms' charges, and gives any maximum of the density on a bond between two like atoms of a non-metal or metalloid to those atoms.", "Electrons between the atoms, as in an electride, count as an atom's unless the density has a maximum there."], "structure": {"cell": {"a": 10.818, "b": 4.682, "c": 10.561, "beta": 113.33}, "sites": [["Ca", "2a", 0, 0, 0], ["Ca", "4i", 0.1061, 0, 0.398], ["Ca", "4i", 0.246, 0, 0.8268], ["Ga", "4i", 0.3954, 0, 0.3832], ["Ga", "4i", 0.4464, 0, 0.1702]], "relaxed_in": "r²SCAN", "starting_structure": "a calculated one from the Alexandria database"}, "values": {"mean_charges_e": {"Ca": 1.3, "Ga": -1.63}, "charges_of_unlike_sites_e": {"Ca1": 1.23, "Ca2": 1.34, "Ca3": 1.3, "Ga1": -1.41, "Ga2": -1.84}, "mean_basin_volumes_Å3": {"Ca": 16.9, "Ga": 40.3}}, "ground_state": {"method": "r²SCAN", "program": "our DFT code", "energy_above_hull_meV_per_atom": 33, "magnetic_order": "none"}, "run_times": {"this_property": ["Our DFT code, r²SCAN single point with Bader charges (9 atoms, 450 k-points): 15 s on 16 vCPUs (AMD EPYC)."]}}